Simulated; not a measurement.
{"formula": "Ba2Ge5Si3O18", "space_group": "P-6", "property": "surface energy and band edges", "of": {"face": "(0 0 0 1)", "terminations": ["half a plane of O, with BaGe at 1.04 Å, 3 O at 2.09 Å and Si3O3 at 3.43 Å beneath it as cut", "half a plane of O, with Ge3O3 at 1.45 Å beneath it as cut"]}, "method": {"name": "r²SCAN on a slab", "program": "dft"}, "notes": ["The cut leaves half of one plane on each side, and a face that ends in a whole plane can have very different values.", "The cut breaks 11.6 Ba–O (2.74 to 3.35 Å) and 7.7 Ge–O (1.73 to 1.88 Å) bonds per nm², for the two new faces together.", "The slab's two sides differ, so its energy and stress are their means, and any pair of numbers is in the order of the terminations.", "The slab is bare and stoichiometric. A learned potential (PET-OMat) chose its cut.", "The remaining notes are on the crystal's structure and ground state.", "The gap in r²SCAN is typically 20 to 30% too narrow, by our tests."], "caution": "Some of these results are doubtful; see the notes after them.", "values": {"mean_surface_energy_J_per_m2": null, "ionisation_energy_eV": null, "electron_affinity_eV": null}, "structure": {"cell": {"a": 6.692, "c": 9.763}, "sites": [["Ba", "2g", 0, 0, 0.2532], ["Ge", "2h", "1/3", "2/3", 0.2579], ["Ge", "3j", 0.4496, 0.0247, 0], ["Si", "3k", 0.457, 0.4153, 0.5], ["O", "3j", 0.3845, 0.2518, 0], ["O", "3k", 0.4105, 0.1481, 0.5], ["O", "6l", 0.0987, 0.6666, 0.3628], ["O", "6l", 0.1152, 0.4237, 0.1487]], "relaxed_in": "r²SCAN", "starting_structure": "a calculated one from the Materials Project", "slab": {"atoms": 168, "thickness_A": 29.3, "surface_cell": {"a": 6.69, "b": 11.59, "gamma": 90.0}}}, "ground_state": {"method": "r²SCAN", "program": "dft", "energy_above_hull_meV_per_atom": 12, "magnetic_order": "none"}, "notes_on_the_results": {"notes": ["As cut, the slab has an electric field inside, from a polar cut or from charge that passes between its sides, and it wasn't relaxed. Another termination of this face needn't have one. Such a field tilts a slab's levels, and makes its energy depend on its thickness. So its figures are unreliable, and none is given as a value."], "on_the_method": {"known_error": "None applies, since it gives no value."}}, "run_times": {"this_property": ["The learned potential PET-OMat, first guess at the structure, which DFT may not use (28 atoms): 12 s on 4 vCPUs (AMD EPYC).", "The learned potential PET-OMat, screening and relaxations of candidate slabs, 6 runs: from 2.2 min to 14 min (both of those: at most 128 atoms, 1 face) on 16 vCPUs, summing to 45 min.", "r²SCAN single point, 21 runs: from 32 s (56 atoms, 30 k-points) to 41 min (168 atoms, 45 k-points, cell with vacuum) on 16 vCPUs (Intel Xeon), summing to 3.3 h.", "r²SCAN single point, 3 runs (28 atoms): from 47 s (45 k-points) to 55 s (30 k-points) on 4 vCPUs (Intel Xeon), summing to 2.5 min.", "r²SCAN single point, 3 runs: from 39 s (28 atoms, 42 k-points) to 4.3 min (28 atoms, 105 k-points) on 4 vCPUs, summing to 5.6 min.", "r²SCAN single point, 3 runs: from 89 s (84 atoms, 15 k-points, cell with vacuum) to 2.3 min (28 atoms, 648 k-points) on 16 vCPUs (AMD EPYC), summing to 5.4 min.", "r²SCAN relaxation in a fixed cell (84 atoms, 6 k-points, cell with vacuum, 9 steps): 67 s on 16 vCPUs (AMD EPYC).", "r²SCAN single point with band energies, 2 runs (28 atoms, bands at 1 k-point): 18 s (18 k-points) and 20 s (3×3×3 k-mesh) on 4 vCPUs (Intel Xeon).", "HSE06 single point with band energies (28 atoms, 18 k-points, bands at 1 k-point): 44 s on 16 vCPUs (AMD EPYC).", "Together these used 67 vCPU-hours.", "These runs were for 8 cuts of its faces together."]}}